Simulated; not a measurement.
{"material": "amorphous SiO₂/largely crystalline HfO₂ with an oxide layer of 75% Tc and 25% Te", "family": "dipole layers between amorphous silica and largely crystalline hafnia", "design": {"dopant": "Te", "codopant": "Tc", "share": 75}, "added_cations_1e14_per_cm2": {"Tc": 5.44, "Te": 1.81}, "method": "Learned potentials made this structure. NEP89 quenched the two films, and PET-MAD relaxed them, and then, with every mass set to 25 u, melted the middle of the stack at 5000 K, held it at 3200 K for 4.5 ps, cooled it to 1400 K in 9 ps and then to 100 K, and relaxed it. r²SCAN at 500 eV (PAW, Γ point, dipole correction) then relaxed it for up to 12 steps, towards 0.12 eV/Å. Atoms tagged 0 stayed where the potentials put them, and those tagged 2 moved as one body. The undoped stacks' and crystalline oxides' values were calculated beforehand in the DFT code, with the same PAW files. A threshold shift is the vacuum step of a blank, which is the same stack with a layer of HfO₂, less this stack's. In trials with Tc alone, no chain of bonds joined the silica to the hafnia in 8 of 11 cells. The shift of such a cell is that of two separate faces with the oxide between them, and not of a bonded gate stack.", "check_against_measurements": "This method missed its check: for six elements, differences between mean shifts were 0.32 V off, where 0.25 was allowed and predicting no change gives 0.44. That supports a large change's direction, and not its size. The other quantities are unchecked. No measured shift was compared for Tc. No measured shift was compared for Te.", "limits": "There is no silicon channel, gate metal or fixed charge, and the layer was put at the interface by hand. The potentials have no explicit long-range electrostatics. PET-MAD's energies favour large dipoles more than r²SCAN's do, so it probably exaggerates differences between layers. The slab's free faces can set its gap. The melt's height is fixed by an assumed volume for each oxide, which the added thickness mostly repeats.", "note": "This is one small glass. Its step scatters from glass to glass by 0.6 to 1.2 V, depending on the layer, so only the mean of many is a prediction. A state's shares are as the DFT code divides it among the atoms, and another division would give other shares.", "zero_of_the_shifts": "The blank only adds HfO₂ to HfO₂, which should shift nothing, yet its vacuum step lies 0.26 ± 0.05 V from that of the stack with no layer, for an unknown cause. So the zero of these shifts is unsure by about that much, and those from the blank were mostly more negative than the measured ones.", "r2SCAN": {"vacuum_step_hafnia_less_silica_eV": -1.078, "slab_gap_eV": 0.518, "highest_filled_state_shares": {"O": 0.77, "Si": 0.04, "Hf": 0.0, "Tc": 0.01, "Te": 0.18}, "lowest_empty_state_shares": {"O": 0.5, "Si": 0.01, "Hf": 0.0, "Tc": 0.48, "Te": 0.0}, "threshold_shift_V": -1.308, "largest_force_left_eV_per_angstrom": 0.507, "dopants": {"Tc": {"effective_coordination_number": 3.81, "oxygen_bond_angstrom": 1.706, "share_of_its_oxygens_on_Si": 0.21, "share_of_its_oxygens_on_Hf": 0.25}, "Te": {"effective_coordination_number": 2.63, "oxygen_bond_angstrom": 1.902, "share_of_its_oxygens_on_Si": 0.33, "share_of_its_oxygens_on_Hf": 0.5}}, "Si_O_Si_bridges": 40, "oxygens_on_one_Si": 16, "O_O_bonds": 0}, "structure_from_the_learned_potentials": {"cell_angstrom": [10.5, 10.5, 32.0], "elements": "O Si Si Si O O O Si O O O Si Si O Si O Si Si Si O Si O O Si O O O Si Si O O O O O Si O O Si O O Si O O O O Si O O Si O O O O Si O Si O O O Si Si O O Si O O O O O O O O Hf O O Hf O O O O Hf O O Hf Hf O Hf O O O Hf O Hf O O O O O Hf O Hf O O O Hf O O Hf O O Hf Hf O O Hf O O O O Hf Hf O O O O Hf O Hf O O Hf O O O Hf O O O Hf O Hf O O Hf O O Tc O Te O O O Te O O O O O O O O O O O Tc Tc Tc O Tc O O Tc O O O O O", "tags": "111000111110010001101110010110011100010110000011001010110000011100100001212122111212211222111112212121112212111121222211221111222212112222221121111111111111111111111111111111111", "positions_angstrom": [[3.876, 1.052, 10.89], [4.315, 4.682, 11.313], [6.604, 7.121, 9.178], [1.159, 3.825, 6.013], [6.919, 7.622, 6.028], [6.469, 1.469, 6.25], [8.599, 4.59, 11.869], [9.534, 3.464, 11.155], [9.0, 7.897, 14.807], [7.221, 0.304, 10.998], [3.635, 8.885, 11.127], [8.874, 3.632, 6.338], [10.361, 4.846, 8.513], [5.577, 8.874, 19.417], [3.841, 4.795, 5.816], [1.033, 4.197, 7.599], [7.846, 0.888, 6.927], [8.286, 1.08, 9.968], [3.323, 10.204, 10.246], [4.77, 3.497, 5.418], [7.337, 5.499, 11.478], [9.793, 0.599, 10.198], [5.249, 2.419, 16.692], [8.081, 8.376, 6.912], [1.217, 0.791, 8.249], [0.035, 2.739, 12.132], [1.856, 8.238, 7.43], [5.078, 8.474, 14.137], [0.529, 10.432, 9.425], [8.982, 2.022, 6.632], [10.392, 9.069, 8.882], [4.134, 3.928, 9.898], [5.801, 7.819, 10.381], [7.619, 6.778, 12.494], [2.26, 1.358, 7.147], [3.602, 4.779, 7.416], [3.718, 9.927, 8.64], [5.865, 7.089, 16.616], [2.317, 4.683, 5.224], [8.312, 2.612, 10.404], [4.347, 1.377, 17.723], [7.567, 8.204, 8.472], [1.594, 2.268, 5.998], [10.159, 4.002, 5.387], [4.715, 6.122, 5.495], [6.066, 3.047, 6.301], [3.772, 6.195, 11.043], [8.477, 9.835, 17.493], [0.318, 7.854, 7.906], [0.245, 6.421, 8.679], [1.696, 10.214, 10.482], [8.157, 9.908, 6.371], [3.778, 0.123, 16.941], [4.162, 3.597, 8.358], [10.369, 4.172, 9.949], [4.514, 7.593, 11.338], [7.372, 3.883, 5.776], [3.384, 2.216, 7.959], [7.768, 0.681, 8.513], [3.17, 9.232, 7.264], [5.41, 7.195, 6.505], [2.343, 1.456, 13.498], [7.443, 5.939, 9.911], [5.959, 10.358, 19.908], [5.585, 6.609, 8.02], [2.811, 0.039, 6.37], [5.824, 9.875, 13.571], [9.612, 7.793, 6.785], [8.996, 4.578, 7.661], [4.389, 8.449, 6.573], [5.712, 3.369, 7.872], [4.991, 7.502, 12.876], [4.133, 0.103, 26.347], [4.108, 5.484, 18.784], [5.605, 0.104, 24.962], [0.951, 8.341, 19.754], [2.84, 8.86, 26.719], [8.125, 7.102, 24.768], [5.606, 0.226, 21.452], [3.238, 2.352, 18.312], [7.975, 8.335, 19.075], [8.128, 3.603, 24.769], [9.579, 4.444, 22.195], [4.133, 3.603, 26.35], [6.717, 5.356, 25.254], [4.354, 8.477, 22.958], [3.057, 3.939, 19.458], [5.6, 7.104, 24.96], [0.034, 1.853, 26.77], [0.033, 8.854, 26.773], [2.784, 8.924, 16.541], [2.68, 10.464, 21.762], [5.635, 3.57, 22.511], [9.836, 7.938, 18.727], [6.71, 5.348, 23.074], [2.88, 0.104, 24.761], [5.281, 8.852, 26.775], [7.68, 7.449, 20.868], [9.385, 3.603, 26.35], [1.251, 4.353, 15.757], [1.466, 5.358, 25.248], [9.712, 5.696, 16.971], [5.812, 5.432, 16.224], [3.664, 8.804, 14.76], [1.47, 1.855, 25.247], [0.349, 7.106, 24.957], [9.575, 3.511, 19.64], [6.72, 1.853, 25.255], [9.434, 9.587, 22.423], [9.382, 1.565, 21.787], [0.756, 0.219, 22.169], [6.375, 7.182, 22.32], [5.605, 3.604, 24.963], [4.147, 5.014, 22.944], [1.469, 8.856, 25.246], [0.354, 0.105, 24.956], [0.031, 5.355, 26.773], [5.278, 5.355, 26.776], [7.774, 3.413, 16.103], [4.158, 0.048, 22.924], [9.383, 7.104, 26.35], [8.131, 0.097, 24.769], [4.348, 3.516, 20.941], [1.388, 1.926, 23.123], [6.727, 3.991, 18.487], [7.664, 0.183, 22.347], [2.878, 3.606, 24.766], [9.388, 0.101, 26.349], [8.091, 5.356, 26.723], [8.094, 1.856, 26.725], [4.096, 7.342, 19.346], [2.838, 5.36, 26.719], [4.204, 2.135, 23.063], [2.534, 7.28, 20.719], [6.718, 8.854, 25.253], [2.873, 7.113, 24.764], [0.352, 3.606, 24.958], [2.841, 1.856, 26.718], [4.13, 7.105, 26.348], [5.281, 1.853, 26.776], [3.213, 6.791, 22.587], [7.016, 7.23, 17.714], [8.091, 8.853, 26.726], [2.615, 3.554, 22.593], [5.458, 0.975, 18.858], [4.922, 6.719, 21.131], [0.882, 5.567, 16.851], [7.599, 10.249, 20.16], [9.925, 7.699, 22.751], [0.851, 9.768, 16.526], [7.258, 1.806, 13.396], [1.683, 5.427, 23.136], [2.257, 2.25, 11.913], [3.479, 3.831, 12.39], [0.05, 6.86, 12.822], [6.123, 7.827, 15.198], [4.445, 7.623, 17.164], [1.703, 3.668, 20.848], [1.481, 5.099, 18.425], [5.894, 4.818, 11.737], [0.54, 10.138, 20.306], [9.117, 5.221, 14.489], [8.627, 9.996, 13.197], [1.153, 8.686, 23.071], [6.368, 3.83, 16.877], [9.1, 6.672, 13.652], [9.001, 3.249, 21.184], [1.626, 7.082, 16.314], [7.203, 0.254, 12.813], [9.336, 0.887, 15.369], [10.213, 1.466, 17.834], [9.846, 0.2, 16.804], [0.004, 7.143, 21.116], [2.548, 8.512, 18.528], [6.833, 1.839, 23.138], [7.266, 3.414, 21.079], [6.915, 8.996, 23.133]]}, "structure_after_r2SCAN": {"cell_angstrom": [10.5, 10.5, 32.0], "elements": "O Si Si Si O O O Si O O O Si Si O Si O Si Si Si O Si O O Si O O O Si Si O O O O O Si O O Si O O Si O O O O Si O O Si O O O O Si O Si O O O Si Si O O Si O O O O O O O O Hf O O Hf O O O O Hf O O Hf Hf O Hf O O O Hf O Hf O O O O O Hf O Hf O O O Hf O O Hf O O Hf Hf O O Hf O O O O Hf Hf O O O O Hf O Hf O O Hf O O O Hf O O O Hf O Hf O O Hf O O Tc O Te O O O Te O O O O O O O O O O O Tc Tc Tc O Tc O O Tc O O O O O", "tags": "111000111110010001101110010110011100010110000011001010110000011100100001212122111212211222111112212121112212111121222211221111222212112222221121111111111111111111111111111111111", "positions_angstrom": [[3.927, 0.956, 10.925], [4.415, 4.601, 11.367], [6.618, 7.1, 9.182], [1.159, 3.825, 6.013], [6.919, 7.622, 6.028], [6.469, 1.469, 6.25], [8.704, 4.601, 11.869], [9.611, 3.443, 11.146], [9.326, 8.052, 14.345], [7.295, 0.396, 11.066], [3.62, 8.772, 11.065], [8.874, 3.632, 6.338], [10.361, 4.846, 8.513], [5.846, 9.491, 19.656], [3.841, 4.795, 5.816], [1.033, 4.197, 7.599], [7.846, 0.888, 6.927], [8.321, 1.126, 9.941], [3.334, 10.131, 10.249], [4.77, 3.497, 5.418], [7.413, 5.457, 11.428], [9.807, 0.606, 10.183], [5.635, 3.015, 16.949], [8.081, 8.376, 6.912], [1.217, 0.791, 8.249], [0.048, 2.634, 12.101], [1.856, 8.238, 7.43], [5.17, 8.768, 14.26], [0.541, 10.426, 9.425], [8.982, 2.022, 6.632], [10.392, 9.069, 8.882], [4.136, 3.984, 9.894], [5.846, 7.724, 10.455], [7.676, 6.736, 12.446], [2.26, 1.358, 7.147], [3.602, 4.779, 7.416], [3.718, 9.927, 8.64], [6.109, 7.707, 16.862], [2.317, 4.683, 5.224], [8.354, 2.661, 10.354], [4.666, 1.965, 17.947], [7.567, 8.204, 8.472], [1.594, 2.268, 5.998], [10.159, 4.002, 5.387], [4.715, 6.122, 5.495], [6.066, 3.047, 6.301], [3.897, 6.14, 11.347], [8.854, 10.614, 17.883], [0.318, 7.854, 7.906], [0.245, 6.421, 8.679], [1.71, 10.199, 10.481], [8.157, 9.908, 6.371], [4.133, 0.73, 17.102], [4.162, 3.597, 8.358], [10.427, 4.166, 9.943], [4.585, 7.587, 11.471], [7.372, 3.883, 5.776], [3.384, 2.216, 7.959], [7.768, 0.681, 8.513], [3.17, 9.232, 7.264], [5.41, 7.195, 6.505], [2.45, 1.329, 13.481], [7.491, 5.902, 9.86], [6.167, 10.967, 20.215], [5.585, 6.609, 8.02], [2.811, 0.039, 6.37], [5.879, 10.166, 13.592], [9.612, 7.793, 6.785], [8.996, 4.578, 7.661], [4.389, 8.449, 6.573], [5.712, 3.369, 7.872], [5.06, 7.78, 13.011], [4.136, 0.78, 26.668], [4.39, 6.232, 19.171], [5.608, 0.781, 25.283], [1.139, 9.019, 20.002], [2.843, 9.538, 27.04], [8.128, 7.78, 25.088], [5.669, 0.81, 21.72], [3.574, 2.975, 18.489], [8.235, 9.003, 19.318], [8.132, 4.28, 25.089], [10.018, 4.93, 22.521], [4.136, 4.281, 26.67], [6.72, 6.034, 25.574], [4.165, 9.312, 23.407], [3.503, 4.539, 19.706], [5.603, 7.782, 25.28], [0.037, 2.53, 27.091], [0.036, 9.532, 27.093], [3.079, 9.529, 16.799], [2.694, 11.208, 22.035], [5.656, 4.209, 22.689], [10.063, 8.524, 18.948], [6.727, 5.96, 23.381], [2.883, 0.782, 25.082], [5.284, 9.53, 27.096], [7.944, 8.004, 21.063], [9.388, 4.28, 26.671], [1.684, 5.104, 15.662], [1.47, 6.035, 25.568], [10.061, 6.172, 17.008], [6.059, 6.001, 16.643], [3.82, 9.188, 14.962], [1.473, 2.533, 25.567], [0.352, 7.784, 25.278], [9.879, 3.904, 20.012], [6.723, 2.531, 25.576], [9.489, 10.114, 22.798], [9.433, 2.114, 22.21], [0.797, 0.827, 22.504], [6.733, 7.762, 22.567], [5.608, 4.282, 25.283], [4.111, 5.617, 22.973], [1.472, 9.533, 25.566], [0.357, 0.783, 25.277], [0.034, 6.032, 27.093], [5.281, 6.032, 27.096], [8.071, 4.05, 16.202], [4.175, 0.782, 23.206], [9.386, 7.782, 26.67], [8.134, 0.775, 25.09], [5.038, 4.077, 20.856], [1.345, 2.588, 23.431], [7.262, 4.512, 18.704], [7.712, 0.79, 22.724], [2.881, 4.283, 25.086], [9.391, 0.779, 26.669], [8.094, 6.034, 27.044], [8.097, 2.533, 27.045], [4.307, 8.072, 19.697], [2.841, 6.037, 27.039], [4.122, 2.922, 23.187], [2.708, 8.004, 21.016], [6.721, 9.532, 25.573], [2.876, 7.791, 25.084], [0.355, 4.284, 25.278], [2.844, 2.534, 27.039], [4.133, 7.783, 26.668], [5.284, 2.531, 27.096], [3.313, 7.55, 22.913], [7.328, 7.98, 17.852], [8.094, 9.531, 27.046], [2.47, 4.294, 22.969], [5.749, 1.547, 19.091], [5.096, 7.628, 21.586], [1.237, 6.111, 16.919], [7.782, 10.858, 20.532], [10.1, 8.262, 23.016], [1.134, 10.445, 16.86], [7.168, 2.136, 13.336], [1.691, 6.199, 23.457], [2.384, 2.148, 11.916], [3.652, 3.649, 12.408], [0.139, 6.772, 12.343], [6.273, 8.224, 15.329], [4.711, 8.264, 17.441], [2.138, 4.33, 21.061], [1.88, 5.489, 18.412], [6.016, 4.7, 11.702], [0.553, 10.735, 20.634], [9.473, 5.363, 14.397], [8.663, 10.44, 13.432], [1.244, 9.309, 23.382], [6.746, 4.41, 17.135], [9.318, 6.679, 13.378], [9.249, 3.805, 21.552], [1.906, 7.724, 16.625], [7.241, 0.551, 12.86], [9.566, 1.326, 15.496], [10.517, 2.33, 17.807], [10.151, 0.918, 17.005], [0.202, 7.814, 21.363], [2.794, 9.223, 18.81], [6.793, 2.446, 23.43], [7.579, 4.166, 21.473], [6.909, 9.592, 23.432]]}, "run_times": ["melt and quench of 2 cells with the learned potential PET-MAD, 64 runs (177 atoms): 2,347 to 5,969 s each on 4 vCPUs (AMD EPYC, Intel Xeon).", "r²SCAN relaxation, 125 runs (177 atoms): 145 to 1,381 s each on 16 vCPUs (AMD EPYC, Intel Xeon).", "HSE06 single point, 3 runs (177 atoms): 746 to 1,164 s each on 16 vCPUs (AMD EPYC)."]}